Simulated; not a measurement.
{"material": "amorphous SiO₂/largely crystalline HfO₂ with an oxide layer of 75% Rb and 25% Nb", "family": "dipole layers between amorphous silica and largely crystalline hafnia", "design": {"dopant": "Nb", "codopant": "Rb", "share": 75}, "added_cations_1e14_per_cm2": {"Nb": 1.81, "Rb": 5.44}, "method": "Learned potentials made this structure. NEP89 quenched the two films, and PET-MAD relaxed them, and then, with every mass set to 25 u, melted the middle of the stack at 5000 K, held it at 3200 K for 4.5 ps, cooled it to 1400 K in 9 ps and then to 100 K, and relaxed it. r²SCAN at 500 eV (PAW, Γ point, dipole correction) then relaxed it for up to 12 steps, towards 0.12 eV/Å. Atoms tagged 0 stayed where the potentials put them, and those tagged 2 moved as one body. The undoped stacks' and crystalline oxides' values were calculated beforehand in the DFT code, with the same PAW files. A threshold shift is the vacuum step of a blank, which is the same stack with a layer of HfO₂, less this stack's.", "check_against_measurements": "This method missed its check: for six elements, differences between mean shifts were 0.32 V off, where 0.25 was allowed and predicting no change gives 0.44. That supports a large change's direction, and not its size. The other quantities are unchecked. No measured shift was compared for Nb. No measured shift was compared for Rb.", "limits": "There is no silicon channel, gate metal or fixed charge, and the layer was put at the interface by hand. The potentials have no explicit long-range electrostatics. PET-MAD's energies favour large dipoles more than r²SCAN's do, so it probably exaggerates differences between layers. The slab's free faces can set its gap. The melt's height is fixed by an assumed volume for each oxide, which the added thickness mostly repeats.", "note": "This is one small glass. Its step scatters from glass to glass by 0.6 to 1.2 V, depending on the layer, so only the mean of many is a prediction. A state's shares are as the DFT code divides it among the atoms, and another division would give other shares.", "zero_of_the_shifts": "The blank only adds HfO₂ to HfO₂, which should shift nothing, yet its vacuum step lies 0.26 ± 0.05 V from that of the stack with no layer, for an unknown cause. So the zero of these shifts is unsure by about that much, and those from the blank were mostly more negative than the measured ones.", "threshold_shift_of_all_cells_V": {"mean": -1.664, "standard_error": 0.115, "cells": 126, "mean_from_the_stack_with_no_layer": -1.396}, "r2SCAN": {"vacuum_step_hafnia_less_silica_eV": 0.034, "slab_gap_eV": 3.726, "highest_filled_state_shares": {"O": 0.94, "Si": 0.05, "Hf": 0.0, "Rb": 0.01, "Nb": 0.0}, "lowest_empty_state_shares": {"O": 0.49, "Si": 0.09, "Hf": 0.04, "Rb": 0.35, "Nb": 0.03}, "threshold_shift_V": -0.807, "largest_force_left_eV_per_angstrom": 0.084, "dopants": {"Nb": {"effective_coordination_number": 4.21, "oxygen_bond_angstrom": 1.88, "share_of_its_oxygens_on_Si": 0.11, "share_of_its_oxygens_on_Hf": 0.67}, "Rb": {"effective_coordination_number": 4.37, "oxygen_bond_angstrom": 2.802, "share_of_its_oxygens_on_Si": 0.54, "share_of_its_oxygens_on_Hf": 0.42}}, "Si_O_Si_bridges": 44, "oxygens_on_one_Si": 7, "O_O_bonds": 0}, "structure_from_the_learned_potentials": {"cell_angstrom": [10.5, 10.5, 30.0], "elements": "O O O O O O Si O O O O Si O Si O O O O O O Si Si O O O Si O O Si Si O O Si O O O Si Si O O O Si O Si O Si O O O O O Si Si Si O O Si Si O Si O Si O Si O O O Si O O O Si O O O Hf O O O Hf Hf Hf O O O Hf Hf O O O O O O O O O O O Hf O O Hf O Hf O Hf O O Hf Hf O O Hf O O Hf Hf Hf O O O O O Hf Hf Hf O O O O O O Hf O O O Hf Hf O O Hf Hf O O O O O Rb O O Nb Rb O O Rb Rb Rb Rb Nb O", "tags": "1000110101101101010001000110101111010011010010111001100011011011001000101211222212112122121222211111122121122121211221122221211112122112111222121111111111111111", "positions_angstrom": [[10.44, 4.295, 12.894], [0.661, 9.747, 8.436], [6.392, 0.08, 6.171], [7.056, 6.276, 8.061], [9.144, 9.248, 14.47], [6.814, 4.283, 10.018], [3.548, 4.322, 8.683], [2.749, 9.901, 15.017], [1.014, 5.761, 5.813], [2.567, 8.495, 10.064], [9.697, 3.936, 18.65], [2.032, 4.522, 6.112], [3.495, 6.971, 11.86], [6.636, 9.206, 10.226], [0.21, 8.219, 6.318], [8.425, 2.182, 9.709], [8.786, 9.761, 7.161], [3.52, 5.501, 9.767], [6.623, 9.384, 8.586], [3.448, 2.837, 9.33], [7.683, 5.137, 8.992], [3.661, 8.5, 11.263], [4.848, 4.446, 7.714], [6.923, 8.059, 6.236], [3.56, 4.6, 5.46], [0.018, 5.779, 9.705], [7.446, 2.454, 12.025], [0.083, 6.417, 8.225], [1.748, 9.817, 9.61], [8.781, 2.547, 8.186], [7.491, 7.896, 10.654], [2.316, 4.552, 11.866], [2.036, 9.648, 13.602], [3.231, 9.48, 12.485], [0.452, 0.403, 6.058], [1.049, 2.272, 11.471], [10.4, 6.648, 6.615], [6.131, 1.59, 6.739], [1.11, 6.53, 10.635], [10.112, 7.032, 15.287], [1.228, 3.154, 5.663], [0.781, 3.858, 11.666], [7.602, 1.926, 7.298], [0.953, 1.858, 6.624], [9.393, 7.405, 12.527], [5.069, 4.354, 6.107], [8.868, 5.932, 10.128], [5.114, 8.903, 10.747], [7.302, 10.369, 11.125], [2.431, 1.623, 7.234], [10.278, 2.245, 7.678], [0.438, 0.878, 11.981], [6.988, 2.664, 10.445], [3.51, 1.493, 8.426], [5.62, 2.829, 5.787], [5.017, 1.381, 7.892], [8.167, 6.8, 11.636], [7.778, 0.863, 12.322], [8.871, 6.285, 6.128], [2.588, 5.91, 11.022], [0.869, 10.299, 10.867], [7.275, 6.494, 6.47], [7.253, 5.857, 12.458], [9.992, 7.98, 13.955], [2.263, 4.556, 7.724], [8.531, 4.134, 8.054], [5.683, 1.878, 10.257], [10.399, 9.663, 6.991], [6.222, 5.468, 5.715], [3.064, 0.186, 9.235], [1.047, 8.382, 13.563], [7.186, 9.444, 7.05], [7.722, 8.133, 16.502], [4.043, 10.153, 24.527], [3.938, 6.518, 20.897], [9.366, 7.777, 20.359], [9.279, 2.506, 22.526], [7.539, 7.713, 24.482], [7.545, 10.155, 24.53], [5.79, 3.754, 24.11], [5.934, 2.667, 20.459], [7.542, 1.095, 23.005], [7.558, 1.228, 20.82], [7.53, 3.753, 20.226], [4.041, 2.46, 24.477], [0.718, 0.018, 19.028], [4.045, 6.34, 23.004], [9.292, 10.476, 22.716], [0.481, 9.068, 20.456], [4.04, 4.903, 24.535], [5.538, 8.878, 14.885], [2.285, 2.5, 22.525], [0.546, 4.9, 24.54], [9.287, 7.754, 22.524], [5.794, 10.477, 22.713], [9.852, 6.755, 18.545], [0.526, 6.54, 20.869], [2.439, 9.288, 18.904], [2.294, 2.642, 20.355], [2.285, 6.497, 18.823], [0.573, 3.838, 20.806], [5.795, 9.005, 24.102], [5.788, 2.503, 22.522], [9.583, 8.096, 17.044], [7.54, 4.904, 24.539], [9.324, 2.72, 20.272], [2.17, 3.995, 18.783], [0.536, 2.458, 24.48], [9.289, 3.754, 24.114], [5.645, 7.72, 20.411], [5.794, 5.224, 22.72], [5.746, 1.475, 18.864], [7.542, 6.343, 23.01], [4.339, 3.893, 20.046], [6.07, 9.461, 19.51], [2.296, 9.002, 24.102], [0.546, 6.337, 23.007], [7.529, 0.252, 18.821], [9.401, 0.814, 12.349], [2.301, 7.749, 22.518], [7.535, 2.461, 24.482], [4.049, 7.71, 24.475], [9.294, 5.228, 22.727], [2.304, 7.902, 20.377], [4.042, 1.091, 23.002], [7.36, 9.731, 15.31], [9.385, 1.19, 18.909], [7.539, 6.929, 20.804], [0.655, 1.333, 20.799], [0.551, 7.708, 24.474], [7.39, 0.453, 16.815], [2.294, 5.222, 22.717], [9.293, 9.006, 24.107], [0.189, 9.672, 17.276], [7.114, 0.541, 13.736], [0.544, 10.149, 24.533], [0.603, 5.143, 19.281], [4.127, 10.449, 19.37], [5.324, 6.606, 18.774], [2.29, 10.474, 22.714], [0.541, 1.09, 23.007], [2.292, 3.753, 24.11], [4.023, 1.389, 20.901], [5.795, 7.752, 22.518], [1.295, 0.547, 13.32], [0.315, 4.24, 10.095], [4.361, 4.637, 17.186], [3.922, 1.893, 12.071], [4.496, 9.97, 17.394], [4.0, 9.027, 20.795], [3.892, 5.315, 18.769], [5.202, 6.195, 14.032], [8.68, 9.045, 18.984], [2.401, 1.267, 18.854], [7.466, 5.259, 17.883], [8.288, 3.939, 14.136], [1.682, 5.255, 15.21], [4.528, 2.042, 16.49], [4.034, 8.885, 15.992], [3.49, 7.206, 16.12]]}, "structure_after_r2SCAN": {"cell_angstrom": [10.5, 10.5, 30.0], "elements": "O O O O O O Si O O O O Si O Si O O O O O O Si Si O O O Si O O Si Si O O Si O O O Si Si O O O Si O Si O Si O O O O O Si Si Si O O Si Si O Si O Si O Si O O O Si O O O Si O O O Hf O O O Hf Hf Hf O O O Hf Hf O O O O O O O O O O O Hf O O Hf O Hf O Hf O O Hf Hf O O Hf O O Hf Hf Hf O O O O O Hf Hf Hf O O O O O O Hf O O O Hf Hf O O Hf Hf O O O O O Rb O O Nb Rb O O Rb Rb Rb Rb Nb O", "tags": "1000110101101101010001000110101111010011010010111001100011011011001000101211222212112122121222211111122121122121211221122221211112122112111222121111111111111111", "positions_angstrom": [[10.442, 4.149, 12.821], [0.661, 9.747, 8.436], [6.392, 0.08, 6.171], [7.056, 6.276, 8.061], [9.136, 9.008, 14.192], [6.818, 4.274, 10.014], [3.548, 4.322, 8.683], [2.8, 9.749, 14.937], [1.014, 5.761, 5.813], [2.601, 8.462, 10.007], [9.713, 3.256, 18.416], [2.032, 4.522, 6.112], [3.507, 6.951, 11.847], [6.661, 9.177, 10.215], [0.21, 8.219, 6.318], [8.434, 2.192, 9.713], [8.786, 9.761, 7.161], [3.545, 5.499, 9.76], [6.623, 9.384, 8.586], [3.448, 2.837, 9.33], [7.683, 5.137, 8.992], [3.684, 8.466, 11.227], [4.848, 4.446, 7.714], [6.923, 8.059, 6.236], [3.56, 4.6, 5.46], [0.037, 5.743, 9.688], [7.416, 2.401, 12.042], [0.083, 6.417, 8.225], [1.761, 9.789, 9.606], [8.781, 2.547, 8.186], [7.54, 7.878, 10.605], [2.334, 4.507, 11.833], [2.041, 9.582, 13.534], [3.229, 9.493, 12.393], [0.452, 0.403, 6.058], [1.122, 2.194, 11.406], [10.4, 6.648, 6.615], [6.131, 1.59, 6.739], [1.134, 6.491, 10.607], [10.189, 6.749, 15.029], [1.228, 3.154, 5.663], [0.82, 3.776, 11.602], [7.602, 1.926, 7.298], [0.953, 1.858, 6.624], [9.538, 7.206, 12.329], [5.069, 4.354, 6.107], [8.877, 5.887, 10.081], [5.145, 8.859, 10.726], [7.336, 10.363, 11.062], [2.431, 1.623, 7.234], [10.278, 2.245, 7.678], [0.455, 0.836, 11.963], [6.997, 2.656, 10.457], [3.51, 1.493, 8.426], [5.62, 2.829, 5.787], [5.017, 1.381, 7.892], [8.196, 6.747, 11.56], [7.789, 0.806, 12.314], [8.871, 6.285, 6.128], [2.603, 5.885, 11.018], [0.873, 10.223, 10.873], [7.275, 6.494, 6.47], [7.256, 5.841, 12.388], [10.076, 7.78, 13.777], [2.263, 4.556, 7.724], [8.531, 4.134, 8.054], [5.686, 1.884, 10.228], [10.399, 9.663, 6.991], [6.222, 5.468, 5.715], [3.064, 0.186, 9.235], [1.098, 8.296, 13.418], [7.186, 9.444, 7.05], [7.734, 7.618, 16.117], [4.056, 9.472, 24.291], [3.943, 5.829, 20.635], [9.376, 7.086, 20.119], [9.292, 1.826, 22.289], [7.552, 7.032, 24.245], [7.558, 9.475, 24.294], [5.803, 3.074, 23.873], [5.94, 2.005, 20.228], [7.555, 0.415, 22.768], [7.561, 0.565, 20.59], [7.547, 3.08, 19.997], [4.053, 1.78, 24.24], [0.742, -0.629, 18.823], [4.058, 5.66, 22.767], [9.305, 9.796, 22.48], [0.474, 8.387, 20.207], [4.052, 4.223, 24.299], [5.526, 8.491, 14.547], [2.298, 1.82, 22.288], [0.558, 4.219, 24.303], [9.3, 7.074, 22.288], [5.807, 9.797, 22.476], [9.855, 6.09, 18.276], [0.53, 5.862, 20.623], [2.466, 8.644, 18.705], [2.305, 1.979, 20.132], [2.285, 5.855, 18.564], [0.586, 3.175, 20.571], [5.808, 8.325, 23.866], [5.801, 1.823, 22.285], [9.533, 7.552, 16.882], [7.553, 4.224, 24.303], [9.334, 2.052, 20.052], [2.191, 3.336, 18.541], [0.548, 1.777, 24.244], [9.302, 3.074, 23.878], [5.668, 7.042, 20.181], [5.807, 4.544, 22.483], [5.74, 0.809, 18.643], [7.555, 5.663, 22.773], [4.39, 3.234, 19.729], [6.093, 8.794, 19.317], [2.309, 8.322, 23.866], [0.559, 5.657, 22.771], [7.526, -0.391, 18.629], [9.415, 0.827, 12.312], [2.314, 7.069, 22.281], [7.548, 1.781, 24.246], [4.062, 7.03, 24.239], [9.306, 4.547, 22.491], [2.31, 7.242, 20.148], [4.055, 0.411, 22.766], [7.354, 9.313, 15.076], [9.405, 0.502, 18.731], [7.554, 6.243, 20.563], [0.688, 0.666, 20.576], [0.564, 7.028, 24.238], [7.448, -0.107, 16.656], [2.307, 4.542, 22.481], [9.306, 8.326, 23.871], [0.204, 9.075, 17.054], [7.107, 0.362, 13.676], [0.556, 9.469, 24.296], [0.61, 4.467, 19.04], [4.168, 9.769, 19.174], [5.351, 5.966, 18.521], [2.303, 9.794, 22.477], [0.554, 0.409, 22.77], [2.304, 3.073, 23.873], [4.031, 0.731, 20.67], [5.808, 7.072, 22.281], [1.288, 0.496, 13.32], [0.344, 4.198, 10.045], [4.288, 4.154, 16.866], [4.005, 1.784, 12.11], [4.565, 9.335, 17.188], [4.023, 8.337, 20.58], [3.895, 4.709, 18.528], [5.185, 5.676, 13.943], [8.656, 8.354, 18.739], [2.413, 0.623, 18.625], [7.453, 4.536, 17.674], [8.332, 4.014, 14.135], [1.638, 4.84, 15.189], [3.869, 1.54, 16.499], [4.046, 8.474, 15.678], [3.408, 6.823, 15.692]]}, "run_times": ["melt and quench of 2 cells with the learned potential PET-MAD, 64 runs (160 atoms): 2,134 to 6,205 s each on 4 vCPUs (AMD EPYC, Intel Xeon).", "r²SCAN relaxation, 126 runs (160 atoms): 122 to 906 s each on 16 vCPUs (AMD EPYC, Intel Xeon).", "HSE06 single point, 4 runs (160 atoms): 405 to 897 s each on 16 vCPUs (AMD EPYC, Intel Xeon)."]}